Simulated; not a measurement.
{"series": "The ions of WFX, in the gas", "what_changes": "the ligand X", "about": "These values are gathered from the members' own records, and the series may have further members that aren't given here. A pair of members is compared in the methods that have both. The methods disagree on it if two put it in opposite orders, each by more than any stated margin, and it's otherwise too close to tell if one is within that margin. Signs are counted likewise. A percentage is null where the mean size is within the margin. Agreement between methods doesn't show that they're right.", "quantities": [{"quantity": "the vertical ionisation energy, in eV", "methods_and_checks": ["Single points in PySCF, in a triple-zeta basis with diffuse functions (quadruple zeta for CCSD(T)), on ωB97X-D3(BJ) structures, with a shared spin–orbit shift and, unless the value is vertical, zero-point energy. A member may never have been made. The check that follows covers only the members that are marked as within it. On 24 measured vertical ionisation energies of transition metals' compounds (d⁰ and d¹⁰ halides and oxides, metallocenes and two carbonyls), ωB97M-V is off by a mean of 0.22 eV (2.3%), which passes the limit of 5% that was set beforehand, as do its trends."], "members": [{"member": "WHF (X = H)", "ωB97M-V": 8.48, "PBE0-D3(BJ)": 8.58, "r²SCAN-D4": 8.55, "B2GP-PLYP-D3(BJ)": 8.44, "CCSD(T)": 8.47}, {"member": "WF2 (X = F)", "note": "The methods disagree on the spin of WF2: the singlet is lower in r²SCAN-D4, by up to 0.13 eV. The relaxed WF2 is taken as the triplet in every method. The methods disagree on the spin of WF2: the quintet is lower in r²SCAN-D4, by up to 0.09 eV. The relaxed WF2 is taken as the triplet in every method.", "ωB97M-V": 8.87, "PBE0-D3(BJ)": 8.48, "r²SCAN-D4": 8.24, "B2GP-PLYP-D3(BJ)": 8.66, "CCSD(T)": 8.62}, {"member": "WFCl (X = Cl)", "note": "The methods disagree on the spin of WFCl: the quintet is lower in PBE0-D3(BJ) and r²SCAN-D4, by up to 0.44 eV. The relaxed WFCl is taken as the triplet in every method. The methods disagree on the spin of WFCl: the singlet is lower in r²SCAN-D4, by up to 0.13 eV. The relaxed WFCl is taken as the triplet in every method. Its own record has more doubts.", "ωB97M-V": 8.61, "PBE0-D3(BJ)": 8.18, "r²SCAN-D4": 7.92, "B2GP-PLYP-D3(BJ)": 8.38, "CCSD(T)": 8.34}, {"member": "WF(NH2) (X = NH2, amido)", "note": "The methods disagree on the spin of WF(NH2): the quintet is lower in PBE0-D3(BJ) and r²SCAN-D4, by up to 0.37 eV. The relaxed WF(NH2) is taken as the triplet in every method. The methods disagree on the spin of WF(NH2): the singlet is lower in r²SCAN-D4, by up to 0.10 eV. The relaxed WF(NH2) is taken as the triplet in every method.", "ωB97M-V": 7.77, "PBE0-D3(BJ)": 7.39, "r²SCAN-D4": 7.18, "B2GP-PLYP-D3(BJ)": 7.6, "CCSD(T)": 7.57}, {"member": "WF(OH) (X = OH, hydroxo)", "note": "The methods disagree on the spin of WF(OH): the singlet is lower in r²SCAN-D4, by up to 0.12 eV. The relaxed WF(OH) is taken as the triplet in every method.", "ωB97M-V": 7.93, "PBE0-D3(BJ)": 7.54, "r²SCAN-D4": 7.3, "B2GP-PLYP-D3(BJ)": 7.72, "CCSD(T)": 7.68}], "agreement": {"margin": 0.05, "all methods": {"on_each_member's_sign": {"agree": 5, "disagree": 0}, "on_each_pair's_order": {"agree": 8, "disagree": 2}}, "PBE0-D3(BJ) against ωB97M-V": {"on_each_member's_sign": {"agree": 5, "disagree": 0}, "on_each_pair's_order": {"agree": 8, "disagree": 2}, "mean_difference": -0.298, "mean_absolute_difference_as_percent_of_the_mean_size": 4.1, "mean_absolute_difference_in_changes_between_members_as_percent_of_their_mean_size": 37.2}, "r²SCAN-D4 against ωB97M-V": {"on_each_member's_sign": {"agree": 5, "disagree": 0}, "on_each_pair's_order": {"agree": 8, "disagree": 2}, "mean_difference": -0.494, "mean_absolute_difference_as_percent_of_the_mean_size": 6.3, "mean_absolute_difference_in_changes_between_members_as_percent_of_their_mean_size": 54.2}, "B2GP-PLYP-D3(BJ) against ωB97M-V": {"on_each_member's_sign": {"agree": 5, "disagree": 0}, "on_each_pair's_order": {"agree": 9, "disagree": 1}, "mean_difference": -0.172, "mean_absolute_difference_as_percent_of_the_mean_size": 2.1, "mean_absolute_difference_in_changes_between_members_as_percent_of_their_mean_size": 14.6}, "CCSD(T) against ωB97M-V": {"on_each_member's_sign": {"agree": 5, "disagree": 0}, "on_each_pair's_order": {"agree": 9, "disagree": 1}, "mean_difference": -0.196, "mean_absolute_difference_as_percent_of_the_mean_size": 2.4, "mean_absolute_difference_in_changes_between_members_as_percent_of_their_mean_size": 19.8}}}, {"quantity": "the adiabatic ionisation energy, in eV", "methods_and_checks": ["Single points in PySCF, in a triple-zeta basis with diffuse functions (quadruple zeta for CCSD(T)), on ωB97X-D3(BJ) structures, with a shared spin–orbit shift and, unless the value is vertical, zero-point energy. A member may never have been made. Each ion has the lowest form that any start reached. Other isomers weren't searched for, and may lie lower. The check that follows covers only the members that are marked as within it. On 23 measured adiabatic ionisation energies of transition metals' compounds (small oxides, carbonyls, Cp compounds and three monofluorides), ωB97M-V is off by a mean of 0.22 eV (2.9%), which passes the limit of 5% that was set beforehand, as do its trends."], "members": [{"member": "WHF (X = H)", "ωB97M-V": 8.26, "PBE0-D3(BJ)": 8.35, "r²SCAN-D4": 8.33, "B2GP-PLYP-D3(BJ)": 8.24, "CCSD(T)": 8.3}, {"member": "WF2 (X = F)", "note": "The methods disagree on the spin of WF2: the singlet is lower in r²SCAN-D4, by up to 0.13 eV. The relaxed WF2 is taken as the triplet in every method. The methods disagree on the spin of WF2: the quintet is lower in r²SCAN-D4, by up to 0.09 eV. The relaxed WF2 is taken as the triplet in every method.", "ωB97M-V": 8.76, "PBE0-D3(BJ)": 8.36, "r²SCAN-D4": 8.12, "B2GP-PLYP-D3(BJ)": 8.57, "CCSD(T)": 8.54}, {"member": "WFCl (X = Cl)", "note": "The methods disagree on the spin of WFCl: the quintet is lower in PBE0-D3(BJ) and r²SCAN-D4, by up to 0.44 eV. The relaxed WFCl is taken as the triplet in every method. The methods disagree on the spin of WFCl: the singlet is lower in r²SCAN-D4, by up to 0.13 eV. The relaxed WFCl is taken as the triplet in every method.", "ωB97M-V": 8.48, "PBE0-D3(BJ)": 8.06, "r²SCAN-D4": 7.82, "B2GP-PLYP-D3(BJ)": 8.29, "CCSD(T)": 8.27}, {"member": "WF(NH2) (X = NH2, amido)", "note": "The methods disagree on the spin of WF(NH2): the quintet is lower in PBE0-D3(BJ) and r²SCAN-D4, by up to 0.37 eV. The relaxed WF(NH2) is taken as the triplet in every method. The methods disagree on the spin of WF(NH2): the singlet is lower in r²SCAN-D4, by up to 0.10 eV. The relaxed WF(NH2) is taken as the triplet in every method.", "ωB97M-V": 7.62, "PBE0-D3(BJ)": 7.24, "r²SCAN-D4": 7.03, "B2GP-PLYP-D3(BJ)": 7.47, "CCSD(T)": 7.47}, {"member": "WF(OH) (X = OH, hydroxo)", "note": "The methods disagree on the spin of WF(OH): the singlet is lower in r²SCAN-D4, by up to 0.12 eV. The relaxed WF(OH) is taken as the triplet in every method.", "ωB97M-V": 7.87, "PBE0-D3(BJ)": 7.47, "r²SCAN-D4": 7.24, "B2GP-PLYP-D3(BJ)": 7.67, "CCSD(T)": 7.65}], "agreement": {"margin": 0.05, "all methods": {"on_each_member's_sign": {"agree": 5, "disagree": 0}, "on_each_pair's_order": {"agree": 8, "disagree": 2}}, "PBE0-D3(BJ) against ωB97M-V": {"on_each_member's_sign": {"agree": 5, "disagree": 0}, "on_each_pair's_order": {"agree": 8, "disagree": 1, "too_close_to_tell": 1}, "mean_difference": -0.302, "mean_absolute_difference_as_percent_of_the_mean_size": 4.1, "mean_absolute_difference_in_changes_between_members_as_percent_of_their_mean_size": 36.0}, "r²SCAN-D4 against ωB97M-V": {"on_each_member's_sign": {"agree": 5, "disagree": 0}, "on_each_pair's_order": {"agree": 8, "disagree": 2}, "mean_difference": -0.49, "mean_absolute_difference_as_percent_of_the_mean_size": 6.3, "mean_absolute_difference_in_changes_between_members_as_percent_of_their_mean_size": 52.2}, "B2GP-PLYP-D3(BJ) against ωB97M-V": {"on_each_member's_sign": {"agree": 5, "disagree": 0}, "on_each_pair's_order": {"agree": 9, "disagree": 0, "too_close_to_tell": 1}, "mean_difference": -0.15, "mean_absolute_difference_as_percent_of_the_mean_size": 1.8, "mean_absolute_difference_in_changes_between_members_as_percent_of_their_mean_size": 13.8}, "CCSD(T) against ωB97M-V": {"on_each_member's_sign": {"agree": 5, "disagree": 0}, "on_each_pair's_order": {"agree": 9, "disagree": 0, "too_close_to_tell": 1}, "mean_difference": -0.152, "mean_absolute_difference_as_percent_of_the_mean_size": 2.0, "mean_absolute_difference_in_changes_between_members_as_percent_of_their_mean_size": 20.4}}}, {"quantity": "the adiabatic electron affinity, in eV", "methods_and_checks": ["Single points in PySCF, in a triple-zeta basis with diffuse functions (quadruple zeta for CCSD(T)), on ωB97X-D3(BJ) structures, with a shared spin–orbit shift and, unless the value is vertical, zero-point energy. A member may never have been made. Each ion has the lowest form that any start reached. Other isomers weren't searched for, and may lie lower. The check that follows covers only the members that are marked as within it. On 36 measured adiabatic electron affinities of transition metals' compounds (mostly oxides and carbonyls, with only two halides), ωB97M-V is off by a mean of 0.20 eV (9.8%), which passes the limit of 12% that was set beforehand, as do its trends."], "members": [{"member": "WHF (X = H)", "note": "The methods disagree on the spin of WHF⁻: the sextet is lower in PBE0-D3(BJ) and r²SCAN-D4, by up to 0.13 eV. The relaxed WHF⁻ is taken as the quartet in every method.", "ωB97M-V": 1.25, "PBE0-D3(BJ)": 1.0, "r²SCAN-D4": 0.94, "B2GP-PLYP-D3(BJ)": 1.12, "CCSD(T)": 1.25}, {"member": "WF2 (X = F)", "note": "The methods disagree on the spin of WF2: the singlet is lower in r²SCAN-D4, by up to 0.13 eV. The relaxed WF2 is taken as the triplet in every method. The methods disagree on the spin of WF2: the quintet is lower in r²SCAN-D4, by up to 0.09 eV. The relaxed WF2 is taken as the triplet in every method. Its own record has more doubts.", "ωB97M-V": 0.95, "PBE0-D3(BJ)": 1.06, "r²SCAN-D4": 1.07, "B2GP-PLYP-D3(BJ)": 0.96, "CCSD(T)": 1.07}, {"member": "WFCl (X = Cl)", "note": "The methods disagree on the spin of WFCl: the quintet is lower in PBE0-D3(BJ) and r²SCAN-D4, by up to 0.44 eV. The relaxed WFCl is taken as the triplet in every method. The methods disagree on the spin of WFCl: the singlet is lower in r²SCAN-D4, by up to 0.13 eV. The relaxed WFCl is taken as the triplet in every method. Its own record has more doubts.", "ωB97M-V": 1.54, "PBE0-D3(BJ)": 1.63, "r²SCAN-D4": 1.65, "B2GP-PLYP-D3(BJ)": 1.54, "CCSD(T)": 1.65}, {"member": "WF(NH2) (X = NH2, amido)", "note": "The methods disagree on the spin of WF(NH2): the quintet is lower in PBE0-D3(BJ) and r²SCAN-D4, by up to 0.37 eV. The relaxed WF(NH2) is taken as the triplet in every method. The methods disagree on the spin of WF(NH2): the singlet is lower in r²SCAN-D4, by up to 0.10 eV. The relaxed WF(NH2) is taken as the triplet in every method. Its own record has more doubts.", "ωB97M-V": 0.79, "PBE0-D3(BJ)": 0.88, "r²SCAN-D4": 0.88, "B2GP-PLYP-D3(BJ)": 0.8, "CCSD(T)": 0.95}, {"member": "WF(OH) (X = OH, hydroxo)", "note": "The methods disagree on the spin of WF(OH): the singlet is lower in r²SCAN-D4, by up to 0.12 eV. The relaxed WF(OH) is taken as the triplet in every method.", "ωB97M-V": 0.7, "PBE0-D3(BJ)": 0.82, "r²SCAN-D4": 0.84, "B2GP-PLYP-D3(BJ)": 0.7, "CCSD(T)": 0.84}], "agreement": {"margin": 0.05, "all methods": {"on_each_member's_sign": {"agree": 5, "disagree": 0}, "on_each_pair's_order": {"agree": 8, "disagree": 1, "too_close_to_tell": 1}}, "PBE0-D3(BJ) against ωB97M-V": {"on_each_member's_sign": {"agree": 5, "disagree": 0}, "on_each_pair's_order": {"agree": 9, "disagree": 1}, "mean_difference": 0.032, "mean_absolute_difference_as_percent_of_the_mean_size": 12.6, "mean_absolute_difference_in_changes_between_members_as_percent_of_their_mean_size": 35.5}, "r²SCAN-D4 against ωB97M-V": {"on_each_member's_sign": {"agree": 5, "disagree": 0}, "on_each_pair's_order": {"agree": 8, "disagree": 1, "too_close_to_tell": 1}, "mean_difference": 0.03, "mean_absolute_difference_as_percent_of_the_mean_size": 14.7, "mean_absolute_difference_in_changes_between_members_as_percent_of_their_mean_size": 43.5}, "B2GP-PLYP-D3(BJ) against ωB97M-V": {"on_each_member's_sign": {"agree": 5, "disagree": 0}, "on_each_pair's_order": {"agree": 10, "disagree": 0}, "mean_difference": -0.022, "mean_absolute_difference_as_percent_of_the_mean_size": 2.9, "mean_absolute_difference_in_changes_between_members_as_percent_of_their_mean_size": 13.6}, "CCSD(T) against ωB97M-V": {"on_each_member's_sign": {"agree": 5, "disagree": 0}, "on_each_pair's_order": {"agree": 10, "disagree": 0}, "mean_difference": 0.106, "mean_absolute_difference_as_percent_of_the_mean_size": 10.1, "mean_absolute_difference_in_changes_between_members_as_percent_of_their_mean_size": 16.4}}}, {"quantity": "the peak of the total cross section for ionisation by electrons, in Å²", "methods_and_checks": ["The binary-encounter-Bethe (BEB) model, on PySCF's Hartree–Fock orbitals with its threshold moved to DFT's ionisation energy, or on G₀W₀'s levels from ωB97X-D3(BJ). Both have core potentials beyond Ne. On 1 measured peak cross section of a transition metal's compound, BEB on Hartree–Fock's levels is off by 0.30 Å² (2.0%), but that is too few to judge."], "members": [{"member": "WHF (X = H)", "BEB on Hartree–Fock's levels": 6.7, "BEB on G₀W₀'s levels": 7.77}, {"member": "WF2 (X = F)", "note": "The methods disagree on the spin of WF2: the singlet is lower in r²SCAN-D4, by up to 0.13 eV. The relaxed WF2 is taken as the triplet in every method. The methods disagree on the spin of WF2: the quintet is lower in r²SCAN-D4, by up to 0.09 eV. The relaxed WF2 is taken as the triplet in every method.", "BEB on Hartree–Fock's levels": 6.32, "BEB on G₀W₀'s levels": 7.74}, {"member": "WFCl (X = Cl)", "note": "The methods disagree on the spin of WFCl: the quintet is lower in PBE0-D3(BJ) and r²SCAN-D4, by up to 0.44 eV. The relaxed WFCl is taken as the triplet in every method. The methods disagree on the spin of WFCl: the singlet is lower in r²SCAN-D4, by up to 0.13 eV. The relaxed WFCl is taken as the triplet in every method.", "BEB on Hartree–Fock's levels": 8.47, "BEB on G₀W₀'s levels": 10.0}, {"member": "WF(NH2) (X = NH2, amido)", "note": "The methods disagree on the spin of WF(NH2): the quintet is lower in PBE0-D3(BJ) and r²SCAN-D4, by up to 0.37 eV. The relaxed WF(NH2) is taken as the triplet in every method. The methods disagree on the spin of WF(NH2): the singlet is lower in r²SCAN-D4, by up to 0.10 eV. The relaxed WF(NH2) is taken as the triplet in every method.", "BEB on Hartree–Fock's levels": 8.37, "BEB on G₀W₀'s levels": 10.2}, {"member": "WF(OH) (X = OH, hydroxo)", "note": "The methods disagree on the spin of WF(OH): the singlet is lower in r²SCAN-D4, by up to 0.12 eV. The relaxed WF(OH) is taken as the triplet in every method.", "BEB on Hartree–Fock's levels": 7.53, "BEB on G₀W₀'s levels": 9.18}], "agreement": {"BEB on G₀W₀'s levels against BEB on Hartree–Fock's levels": {"on_each_member's_sign": {"agree": 5, "disagree": 0}, "on_each_pair's_order": {"agree": 9, "disagree": 1}, "mean_difference": 1.5, "mean_absolute_difference_as_percent_of_the_mean_size": 20.1, "mean_absolute_difference_in_changes_between_members_as_percent_of_their_mean_size": 29.3}}}, {"quantity": "the mean static electronic polarisability, in Å³", "methods_and_checks": ["ωB97M-V without its VV10 term, in PySCF, with all electrons in x2c-TZVPPall and diffuse functions. The polarisability is the electronic part alone, from the dipole in small static fields. The check that follows covers only the members that are marked as within it. On 16 measured polarisabilities (of hydrides, halides, three metallocenes and OsO4), ωB97M-V is off by a mean of 0.31 Å³ (3.6%), which passes the limit of 6% that was set beforehand, as do its trends."], "members": [{"member": "WHF (X = H)", "ωB97M-V": 7.49}, {"member": "WF2 (X = F)", "note": "The methods disagree on the spin of WF2: the singlet is lower in r²SCAN-D4, by up to 0.13 eV. The relaxed WF2 is taken as the triplet in every method. The methods disagree on the spin of WF2: the quintet is lower in r²SCAN-D4, by up to 0.09 eV. The relaxed WF2 is taken as the triplet in every method.", "ωB97M-V": 7.38}, {"member": "WFCl (X = Cl)", "note": "The methods disagree on the spin of WFCl: the quintet is lower in PBE0-D3(BJ) and r²SCAN-D4, by up to 0.44 eV. The relaxed WFCl is taken as the triplet in every method. The methods disagree on the spin of WFCl: the singlet is lower in r²SCAN-D4, by up to 0.13 eV. The relaxed WFCl is taken as the triplet in every method.", "ωB97M-V": 9.14}, {"member": "WF(NH2) (X = NH2, amido)", "note": "The methods disagree on the spin of WF(NH2): the quintet is lower in PBE0-D3(BJ) and r²SCAN-D4, by up to 0.37 eV. The relaxed WF(NH2) is taken as the triplet in every method. The methods disagree on the spin of WF(NH2): the singlet is lower in r²SCAN-D4, by up to 0.10 eV. The relaxed WF(NH2) is taken as the triplet in every method.", "ωB97M-V": 9.56}, {"member": "WF(OH) (X = OH, hydroxo)", "note": "The methods disagree on the spin of WF(OH): the singlet is lower in r²SCAN-D4, by up to 0.12 eV. The relaxed WF(OH) is taken as the triplet in every method.", "ωB97M-V": 8.39}]}]}